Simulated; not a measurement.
{"formula": "Ba3AsN", "space_group": "P6_3/mmc", "property": "effective masses", "method": {"name": "r²SCAN+rVV10 without spin–orbit coupling or phonons, as the bare bands' conductivity masses, averaged over each edge's carriers at 300 K", "program": "The DFT code and BoltzTraP2 26.3.1", "known_error": "In our tests against HSE06 with spin–orbit coupling, r²SCAN's mean masses were 8% off for the electrons of 12 semiconductors and 13% off for the holes of nine, which were mostly too light."}, "notes": ["A carrier's mass is the harmonic mean over directions.", "The distance to the next band is the least at one k-point, among the states within 0.1 eV of the edge."], "caution": "The crystal's structure or ground state is in some doubt; see the notes after the results.", "structure": {"cell": {"a": 7.27, "c": 6.51}, "sites": [["Ba", "6h", 0.8351, 0.6702, 0.25], ["As", "2c", "1/3", "2/3", 0.25], ["N", "2a", 0, 0, 0]], "relaxed_in": "r²SCAN+rVV10", "starting_structure": "a calculated one from the Open Quantum Materials Database"}, "values": {"electron_mass_mₑ": 0.42, "electron_masses_by_direction_mₑ": {"in the ab plane": 0.31, "along c": 1.2}, "electron_density_of_states_mass_mₑ": 0.75, "effective_density_of_conduction_states_at_300_K_per_cm3": 1.6e+19, "conduction_bottom_at": "Γ", "distance_to_the_next_conduction_band_eV": 0.0, "hole_mass_mₑ": 0.37, "hole_masses_by_direction_mₑ": {"in the ab plane": 0.58, "along c": 0.22}, "hole_density_of_states_mass_mₑ": 0.38, "effective_density_of_valence_states_at_300_K_per_cm3": 5.8e+18, "valence_top_at": "Γ", "distance_to_the_next_valence_band_eV": 0.14}, "ground_state": {"method": "r²SCAN+rVV10", "program": "dft", "energy_above_hull_meV_per_atom": 0, "magnetic_order": "none"}, "notes_on_the_results": {"notes": ["Two bands meet at the conduction bottom.", "The remaining notes are on the crystal's structure and ground state.", "At its size, the gap in r²SCAN+rVV10 is typically 20 to 40% too narrow, by our tests, and can be under half the real one."]}, "run_times": {"this_property": ["r²SCAN+rVV10 single point with band energies (10 atoms, 4×4×4 k-mesh, bands at 28 k-points): 12 s on 4 vCPUs (AMD EPYC).", "r²SCAN+rVV10 single point with band energies, 5 runs (10 atoms, 4×4×4 k-mesh): from 8 s (bands at 63 k-points) to 17 s (bands at 320 k-points) on 16 vCPUs (AMD EPYC), summing to 58 s.", "BoltzTraP2, band interpolation and Boltzmann transport (10 atoms, 9 bands, 197 irreducible k-points): 19 s on 4 vCPUs (AMD EPYC).", "Together these used 18 vCPU-minutes."]}}